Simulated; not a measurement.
{"formula": "Pd2AgSn2", "space_group": "P-3m1", "property": "relaxed structure and formation energy", "method": {"name": "r²SCAN", "program": "dft", "known_error": "On alloys and other crystals with few anions or none in our tests, it missed measured formation enthalpies by 0.05 eV per atom and volumes by 1.5% on average. Its competing phases and elements may have used any of our builds. Put on one zero, their energies agreed within 0.13 meV per atom in nine of ten, but about one magnetic run in fifty ended in another state."}, "notes": ["A learned potential took the relaxation's first steps, and DFT finished it. No distortion of lower symmetry was looked for, except any that an order of spins or orbitals brings, so the crystal may be unstable against one.", "The values with spin–orbit coupling rest on a further run, with no atom moved. All the others leave it out.", "The hull is built from a list of measured and predicted phases of these elements, in the same method. Most of those were relaxed by a learned potential and then loosely by DFT, which in a few left the potential's cell as it was.", "In our tests the cohesive energies of 22 transition metals missed by 0.4 eV per atom on average, and a compound carries its elements' errors in proportion.", "The states at the Fermi level are averaged over about 0.1 eV.", "The formation energy is relative to fcc Pd (ferromagnetic in r²SCAN, unlike the real metal; the moments lower that metal by about 10 meV per Pd atom), fcc Ag and grey Sn.", "Our list of phases has no other structure of this formula, so none was compared.", "r²SCAN puts grey tin, the reference for Sn, about 0.1 eV per atom too far below white tin, the metal (against the real difference in Mehl et al., arXiv:2010.07168). So a metal's formation energy can be about 0.1 eV too high for each Sn atom, as our fit to measured intermetallics also finds, with a wide scatter. That changes its energy above the hull only where elemental Sn is a competing phase."], "structure": {"cell": {"a": 4.571, "c": 5.437}, "sites": [["Pd", "2d", "1/3", "2/3", 0.1766], ["Ag", "1a", 0, 0, 0], ["Sn", "2d", "1/3", "2/3", 0.6732]], "relaxed_in": "r²SCAN", "before_relaxation": {"source": "a calculated one from the Alexandria database", "space_group": "P-3m1", "cell": {"a": 4.629, "c": 5.476}, "sites": [["Pd", "2d", "1/3", "2/3", 0.1766], ["Ag", "1a", 0, 0, 0], ["Sn", "2d", "1/3", "2/3", 0.6737]]}}, "values": {"formation_energy_eV_per_atom": -0.363, "energy_above_hull_meV_per_atom": 40, "cohesive_energy_eV_per_atom": 3.88, "band_gap_eV": 0.0, "states_at_fermi_level_per_eV_per_atom": 0.28, "unenhanced_sommerfeld_coefficient_mJ_per_K2_per_mol_of_atoms": 0.67, "density_g_per_cm3": 9.42, "volume_Å3_per_atom": 19.67, "magnetic_order": "none", "formation_energy_with_spin_orbit_eV_per_atom": -0.357, "band_gap_with_spin_orbit_eV": 0.0, "states_at_fermi_level_with_spin_orbit_per_eV_per_atom": 0.29, "dimensions_of_bonding": 3, "is_polar": false, "nearest_neighbours_Å": {"Pd–Sn": 2.7, "Pd–Ag": 2.81}, "neighbours": {"Pd": "5 Sn (1 at 2.70, 1 at 2.74 and 3 at 2.76 Å) and 3 Ag at 2.81 Å", "Ag": "6 Pd at 2.81 Å and 6 Sn at 3.18 Å", "Sn": "5 Pd (1 at 2.70, 1 at 2.74 and 3 at 2.76 Å), 3 Ag at 3.18 Å and 3 Sn at 3.24 Å"}, "shortest_distances_of_other_pairs_Å": {"Pd–Pd": 3.26}, "lowest_mixture_of_other_formulas": [{"formula": "PdSn", "space_group": "Pnma", "share_of_atoms": 0.8, "formation_energy_eV_per_atom": -0.503, "structure_is_from": "the Materials Project"}, {"formula": "Ag", "share_of_atoms": 0.2}], "energy_above_that_mixture_meV_per_atom": 40}, "notes_on_the_results": {"notes": ["No lower state came from starting with parallel spins."]}, "run_times": {"relaxation_and_ground_state": ["The learned potential PET-MAD, first guess at the structure, which DFT may not use (5 atoms): 9 s on 4 vCPUs (AMD EPYC).", "r²SCAN single point, 5 runs (5 atoms): from 6 s (448 k-points, light settings) to 10 s (448 k-points, spin-polarised, light settings) on 4 vCPUs (AMD EPYC), summing to 42 s.", "r²SCAN relaxation (5 atoms, 448 k-points, 5 steps): 12 s on 4 vCPUs (AMD EPYC).", "r²SCAN relaxation (5 atoms, 972 k-points, 5 steps): 8 s on 16 vCPUs (AMD EPYC).", "r²SCAN single point with band energies (5 atoms, 525 k-points, bands at 231 k-points): 10 s on 4 vCPUs (AMD EPYC).", "r²SCAN single point with density of states (5 atoms, 243 k-points, 1,944-point k-mesh for the density of states): 11 s on 4 vCPUs (AMD EPYC).", "r²SCAN+SOC single point with density of states (5 atoms, 243 k-points, 1,944-point k-mesh for the density of states): 9 s on 16 vCPUs (AMD EPYC).", "Together these used 10 vCPU-minutes."]}}